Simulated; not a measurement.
{"formula": "EuPb", "space_group": "P4/mmm", "property": "optical response and colour of a metal", "method": {"name": "r²SCAN", "program": "dft", "known_error": "In our tests on 21 metals, its reflectance near 633 nm missed the measured one by 4 percentage points in the median, but by 19 to 28 in copper, TiN and AuAl₂, and in an earlier test by 38 in VN."}, "notes": ["The spectrum is that of independent particles, without local fields or spin–orbit coupling. The free electrons' damping isn't calculated, but taken as 0.1 eV. The transitions between bands are smeared by 0.1 eV, and their lifetimes, which would smooth peaks and dips, are left out.", "A reflectance is a flat surface's at normal incidence, and the colour is that of its mirror reflection in daylight. They and ε are means over polarisations. The film is free-standing and has that mean ε, and the sunlight is AM1.5G. The sphere is far smaller than the wavelength, and a value for a range is a mean over photon energy. The dip is the lowest clear local minimum from 390 to 750 nm, and its place is only rough.", "These are the figures of the magnetic order that is given, and can change much with that order. The plasma energy and colour can be far off if the moments are false. r²SCAN misplaces the f levels of Eu, so the transitions from or to them are unreliable.", "The lowest plasmon is taken as the first energy at which ε₁ rises through zero with an ε₂ under 2, or under 5 if that zero is sharp. The strongest peak of energy loss can lie far higher. Over 8 eV ε₁ often grazes zero, so the plasmon can be many eV wide, and another zero could have counted. Its energy hasn't been tested against measurement.", "The remaining notes are on the crystal's structure and ground state.", "r²SCAN puts Eu's filled 4f levels too high, which narrows the gap of a compound of divalent Eu or closes it, and its volume can be 5% too small.", "r²SCAN can choose the wrong magnetic order in a metal."], "values": {"unscreened_plasma_energy_of_free_electrons_eV": 4.28, "least_unscreened_plasma_energy_over_polarisations_eV": 1.65, "polarisation_of_plasmon_and_onset": "across c", "lowest_plasmon_eV": 11.98, "interband_onset_eV": null, "reflectance_percent": {"450 nm": 46, "550 nm": 54, "633 nm": 56, "650 nm": 55}, "permittivity_at_633_nm": {"ε1": -3.6, "ε2": 16}, "dip_in_reflectance": {"wavelength_nm": 410, "reflectance_percent": 45}, "interband_ε2": {"0.5 eV": 36, "0.75 eV": 43, "1 eV": 38, "1.25 eV": 22, "1.5 eV": 16, "2 eV": 15, "3 eV": 11, "5 eV": 6.7}, "plasmonic_quality_−ε1/ε2_at_633_nm": 0.23, "colour_CIELAB": {"L*": 78, "a*": 0, "b*": 7, "C*": 7}, "sunlight_absorbed_by_an_opaque_piece_percent": 41, "daylight_through_a_10_nm_film_percent": 34, "width_of_hyperbolic_range_eV": 0.0, "absorption_of_a_small_sphere_in_water_um2_per_um3": {"400 to 700 nm": 21, "700 to 1350 nm": 6.0}, "mean_interband_ε2_from_800_to_2500_nm": 32}, "structure": {"cell": {"a": 3.668, "c": 4.643}, "sites": [["Eu", "1a", 0, 0, 0], ["Pb", "1d", 0.5, 0.5, 0.5]], "relaxed_in": "r²SCAN", "starting_structure": "a measured one from the Crystallography Open Database"}, "ground_state": {"method": "r²SCAN", "program": "dft", "energy_above_hull_meV_per_atom": 0, "magnetic_order": "antiferromagnetic"}, "notes_on_the_results": {"notes": ["The free electrons' plasma energy is 4.28 eV (5.1 across c and 1.6 along c). The plasmon is given for light polarised across c, where the crystal conducts best. With the transitions between bands, the lowest plasmon lies at 11.98 eV, where that polarisation's ε₁ rises through zero and ε₂, with the free electrons' part, is 0.48.", "Up to 8 eV, the mean ε₂ of the transitions between bands has a local peak of 44 at 0.8 eV. For light polarised across c, the ε₂ of the transitions between bands is already over 1 at 0.3 eV, the lowest energy that is looked at, so no onset is given. A clear window, in which it stays under 1 just above the plasmon, is looked for only where the plasmon lies under 5 eV.", "At 633 nm, by axis, ε is −8.0 + 16i across c and 5.3 + 14i along c. Depending on the polarisation, it reflects 62% across c and 43% along c, a contrast of 19 points.", "The absorption of a small sphere of it in water has no strong, clear peak between 0.5 and 5 eV, but rises to 75 μm² per μm³ by 5 eV. The sphere's plasmon needs ε₁ near −3.5 and a small ε₂.", "From 1.12 eV to 3.29 eV, ε₁ is negative for one polarisation and positive for another, and that is the widest of several such stretches. But to count as hyperbolic it has to be larger in size than ε₂ in both, and no such range is 0.05 eV wide. Within that stretch it comes nearest at 2.36 eV, where ε is −6.0 + 10i across c and 5.1 + 13i along c.", "The remaining notes are on the crystal's structure and ground state.", "Spin–orbit coupling takes the ground state's density of states at the Fermi level from 0.42 to 0.52 per eV per atom."]}, "run_times": {"this_property": ["r²SCAN single point with independent-particle optics (4 atoms, 1,620 k-points, 59 empty bands, spin-polarised): 45 min on 4 vCPUs (AMD EPYC)."]}}